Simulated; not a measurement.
{"formula": "ScSiTe3", "space_group": "P-31m", "property": "point defect", "of": {"defect": "Se on Te's site"}, "method": {"name": "r²SCAN+rVV10 supercell at one k-point, searched from several starting structures in PBEsol, corrected for its size, and set against HSE06's band edges", "program": "VASP 6.6.1, with our DFT code for the band edges and the permittivity, and pydefect 0.10.1 for the correction", "known_error": "This sort of defect wasn't checked systematically, but donors' levels deeper than 0.1 eV were 0.4 eV from measured ones on average, and anion vacancies' 0.6 eV; formation energies were 0.5 eV off for Schottky and Frenkel pairs, nearly all in halides, and a like calculation of neutral oxygen vacancies was 0.8 eV off."}, "notes": ["Charges from +2 to −2 were calculated, in a supercell of 50 atoms whose images lie 10.0 Å apart. There, at one mean-value k-point, away from Γ, VASP relaxed 15 defect structures with PBEsol, and then, with r²SCAN+rVV10, the best at each charge that the defect held. A relaxation stops, often at its first step in the second functional, once it is predicted to gain under 4 meV more in the first or 8 meV in the second, and that gain is counted. One that runs out of steps may have up to 50 meV left. The size correction (after Kumagai and Oba) uses a static permittivity of 7.0 to 15.7 by axis.", "An electron that might trap itself beside it wasn't sought. Only the nearest neighbours are listed, so longer bonds may be left out.", "The remaining notes are on the crystal's structure and ground state.", "Without spin–orbit coupling, a narrow gap in r²SCAN+rVV10 of a compound of Sb, Te, Hg or Tl can be too wide as well as too narrow.", "With spin–orbit coupling a gap in r²SCAN+rVV10 is usually too narrow, so it needn't be nearer the real one than the gap without."], "values": {"host_band_gap_eV": 1.24, "stable_charges": [0], "transition_levels": [], "formation_energy_with_fermi_level_at_valence_band_top_eV": {"0": 0.15}, "formation_energy_with_fermi_level_in_mid_gap_eV": 0.15, "growth_for_these_energies": {"favours_the_defect": "most", "chemical_potentials_from_elements_at_0_K_eV": {"Se": -0.79, "Te": -0.01}, "in_equilibrium_with": ["solid Si₂Te₃ from our own calculations", "solid Sc₂Se₃ from the Materials Project"]}}, "structure": {"cell": {"a": 7.023, "c": 7.161}, "sites": [["Sc", "2c", "1/3", "2/3", 0], ["Si", "2e", 0, 0, 0.1596], ["Te", "6k", 0.3433, 0, 0.2591]], "relaxed_in": "r²SCAN+rVV10", "starting_structure": "a guess, made by putting other elements into another crystal's structure, and relaxing or resizing it with learned potentials"}, "ground_state": {"method": "r²SCAN+rVV10", "program": "our DFT code", "energy_above_hull_meV_per_atom": 0, "magnetic_order": "none"}, "notes_on_the_results": {"notes": ["Aligned by the mean electrostatic potential, HSE06's valence-band top lies 0.22 eV below r²SCAN+rVV10's, and its conduction-band bottom 0.20 eV above r²SCAN+rVV10's, whose gap is 0.82 eV with the supercell's settings. These values leave out spin–orbit coupling, which narrows the ground state's gap by 0.24 eV. Unless it is said below, a deep level stays put while those edges move, so its depth changes by that edge's shift.", "The defect is neutral at every Fermi level, with no level in the gap.", "At a charge of 0, it has 1 Si at 2.31 Å and 2 Sc at 2.76 Å, where Te had 1 Si at 2.51 Å and 2 Sc at 2.96 Å, and lies 0.3 Å off the site."]}, "run_times": {"this_property": ["Our DFT code, r²SCAN single point, 2 runs (10 atoms): 10 s (150 k-points) and 14 s (4×4×4 k-mesh) on 4 vCPUs.", "Our DFT code, r²SCAN single point with band energies (10 atoms, 81 k-points, bands at 66 k-points): 8 s on 16 vCPUs (AMD EPYC).", "Our DFT code, r²SCAN single point with band energies, 4 runs (10 atoms): from 11 s (4×4×4 k-mesh, bands at 4 k-points) to 22 s (81 k-points, bands at 35 k-points) on 4 vCPUs, summing to 62 s.", "Our DFT code, HSE06 single point with band energies (10 atoms, 4×4×4 k-mesh, bands at 4 k-points): 1.7 min on 16 vCPUs (AMD EPYC).", "Our DFT code, r²SCAN DFPT Γ-point phonons, permittivity and Born charges with their ground state (10 atoms, 81 k-points, further k-points of its own for the field's response): 59 s on 16 vCPUs (AMD EPYC).", "pydefect, finite-size charge corrections, 12 runs: 2 to 5 s each on 4 vCPUs (AMD EPYC), summing to 31 s.", "Its runs, timed or not, include those on the perfect crystal, and any on an element, but not those behind its hull of competing phases."]}}